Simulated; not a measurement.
{"formula": "LaNiPdSnSb", "space_group": "P4/nmm", "property": "orbital make-up of the electronic states", "method": {"name": "r²SCAN, with Löwdin's projections of the states", "program": "our DFT code", "known_error": "In our tests on 61 crystals, our DFT code and VASP agreed within 0.05 eV on a centre and 1 point on a share nine times in ten, but another choice of orbitals often changes a share by 10 to 60% of itself, and typically moves a centre by 0.1 eV, or by 0.3 for an early metal's d and 0.7 for a metal's p."}, "notes": ["Our DFT code projects the states on free atoms' orbitals, made orthogonal by Löwdin's method, and our own script averages over energy, so counts and shares are approximate.", "A shell's centre is the mean energy of the middle 80% of its filled states, over all its element's atoms, and its marks are the means around their 10% and 90% points. Its count includes its share of the bonds, so a formally empty shell has one too.", "Energies are from the Fermi level, and states are counted down to −12 eV, or −17 for La 5d, Sn 5s, Sn 5p, Sb 5s and Sb 5p. A shell may have gaps between its marks, so its centre is a mean and needn't be a level. Weight in a distant band can pull a mark far out, and the centre too.", "Densities of states are of both spins, and are converged to about 5%, except beside narrow peaks and in dips. Those at the Fermi level are averaged over about 0.1 eV, so beside a steep edge they take in its tail.", "The rest of the states lies in shells that aren't named, such as most elements' outer s, or in no orbital, as between the atoms. Most metals' empty p shells aren't projected on, so their neighbours' counts and shares take in part of that weight.", "The d shell of La is wide enough to take in part of the neighbours' states, so its weight in the filled states and at the Fermi level can be too high.", "The f shell of La is empty in the free atom, so its count is mixed in from other states, and its weight in the filled states and at the Fermi level depends much on the projection.", "These states are calculated without spin–orbit coupling, which would split Sb 5p and Sn 5p."], "values": {"filled_shells": {"La 5d": {"electrons_per_atom": 2.2, "centre_eV": -2.36, "lower_mark_eV": null, "upper_mark_eV": -0.3}, "La 4f": {"electrons_per_atom": 0.2, "centre_eV": -1.71, "lower_mark_eV": -4.6, "upper_mark_eV": -0.2}, "Ni 3d": {"electrons_per_atom": 9.0, "centre_eV": -1.69, "lower_mark_eV": -3.1, "upper_mark_eV": -0.6}, "Pd 4d": {"electrons_per_atom": 9.3, "centre_eV": -3.54, "lower_mark_eV": -4.9, "upper_mark_eV": -2.1}, "Sn 5s": {"electrons_per_atom": 1.4, "centre_eV": -7.71, "lower_mark_eV": -10.1, "upper_mark_eV": -2.1}, "Sn 5p": {"electrons_per_atom": 2.7, "centre_eV": -3.23, "lower_mark_eV": null, "upper_mark_eV": -0.7}, "Sb 5s": {"electrons_per_atom": 1.5, "centre_eV": -10.12, "lower_mark_eV": -10.8, "upper_mark_eV": -6.9}, "Sb 5p": {"electrons_per_atom": 3.6, "centre_eV": -3.6, "lower_mark_eV": -5.3, "upper_mark_eV": -1.1}}, "states_at_the_fermi_level_per_eV_per_atom": 0.42, "mean_states_per_eV_per_atom_in_ranges_from_the_fermi_level": {"−1.5 to 0 eV": 0.88, "−0.3 to 0 eV": 0.54, "0 to 0.3 eV": 0.39, "0 to 1.5 eV": 0.34}, "shares_at_the_fermi_level_percent": {"Ni 3d": 25, "La 5d": 24, "Sb 5p": 15, "Sn 5p": 13, "Pd 4d": 8, "La 4f": 4, "Sn 5s": 3, "Sb 5s": 1, "the rest": 7}, "states_at_the_fermi_level_per_eV_per_atom_of_its_element": {"La 5d": 0.5, "La 4f": 0.091, "Ni 3d": 0.53, "Pd 4d": 0.17, "Sn 5s": 0.057, "Sn 5p": 0.28, "Sb 5s": 0.02, "Sb 5p": 0.31}}, "structure": {"origin_choice": 2, "cell": {"a": 4.45, "c": 10.837}, "sites": [["La", "2c", 0.25, 0.25, 0.2285], ["Ni", "2a", 0.75, 0.25, 0], ["Pd", "2c", 0.25, 0.25, 0.6416], ["Sn", "2b", 0.75, 0.25, 0.5], ["Sb", "2c", 0.25, 0.25, 0.8851]], "relaxed_in": "r²SCAN", "starting_structure": "a calculated one from the Open Quantum Materials Database"}, "ground_state": {"method": "r²SCAN", "program": "our DFT code", "energy_above_hull_meV_per_atom": 21, "magnetic_order": "none"}, "notes_on_the_results": {"notes": ["Part of La 5d lies far down, among the s bands, which pull its lower mark down to −7.3 eV, so that isn't given as a value.", "Part of Sn 5p lies far down, among the s bands, which pull its lower mark down to −7.1 eV, so that isn't given as a value.", "Within 1.5 eV of the Fermi level the density of states, per eV and atom and averaged over about 0.1 eV, is highest (1.85) at the lower end of that range. Within 1.5 eV of the Fermi level it is lowest (0.22) at +1.15 eV."]}, "run_times": {"this_property": ["Our DFT code, r²SCAN single point with density of states (10 atoms, 256 k-points, 1,350-point k-mesh for the density of states): 25 s on 16 vCPUs (AMD EPYC)."]}}